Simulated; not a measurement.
{"formula": "Ag2ScF5", "space_group": "Pnma", "property": "spin–orbit splittings at the band edges", "method": {"name": "r²SCAN with spin–orbit coupling", "program": "dft", "known_error": "In our tests on 11 semiconductors with no atom heavier than tellurium, r²SCAN's split-off energies were typically 5% under the measured ones (in Carrier and Wei, arXiv:cond-mat/0403409), while its gaps are usually too narrow, and its spin splittings have had only one test against measurement (Sakano et al., arXiv:1205.3005)."}, "notes": ["The bands, and so the gap, were made self-consistent with spin–orbit coupling, with no atom moved.", "The crystal has an inversion, which with time reversal keeps every level twofold, so no band's spins are split.", "The remaining notes are on the crystal's structure and ground state.", "r²SCAN puts Cu's and Ag's filled d levels too high, so such a compound's gap is typically 1 to 2 eV too narrow, and can close."], "values": {"r²SCAN_gap_without_the_coupling_eV": 2.35, "r²SCAN_gap_with_the_coupling_eV": 2.24, "valence_top_at": "Γ", "conduction_bottom_at": "Γ", "valence_spin_splitting_meV": 0, "valence_spin_splitting_coefficient_α_eV_Å": 0, "conduction_spin_splitting_meV": 0, "conduction_spin_splitting_coefficient_α_eV_Å": 0}, "structure": {"cell": {"a": 10.161, "b": 6.65, "c": 6.159}, "sites": [["Ag", "8d", 0.172, 0.0031, 0.0391], ["Sc", "4c", 0.0042, 0.25, 0.5693], ["F", "4c", 0.017, 0.25, 0.9031], ["F", "4c", 0.1662, 0.25, 0.3781], ["F", "4c", 0.3095, 0.25, 0.8334], ["F", "8d", 0.0745, 0.5405, 0.6507]], "relaxed_in": "r²SCAN", "starting_structure": "a guess, made by putting other elements into another crystal's structure, and relaxing or resizing it with learned potentials"}, "ground_state": {"method": "r²SCAN", "program": "dft", "energy_above_hull_meV_per_atom": 0, "magnetic_order": "none"}, "notes_on_the_results": {"notes": ["Without the coupling, neither edge is a threefold level that lies clear of the other bands, so no split-off energy is given."]}, "run_times": {"this_property": ["r²SCAN+SOC single point with band energies (32 atoms, 24 k-points, with a search for the band edges over many further k-points): 38 s on 16 vCPUs (AMD EPYC)."]}}